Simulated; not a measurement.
{"formula": "CsAuS2", "space_group": "P4/mbm", "property": "band gap", "method": {"name": "HSE06, without phonons or spin–orbit coupling, but for the values that name the coupling", "program": "dft", "known_error": "In our tests on 150 semiconductors to which it gave 1 to 4 eV, HSE06 missed the measured gap by 0.3 eV on average, and was up to about 1 eV too narrow in ionic ones."}, "notes": ["HSE06's band edges were sought on its k-mesh, at points where the ground state's bands lie at or near their edges, and where its own levels pointed to a narrower gap. So a place that symmetry doesn't fix is usually taken from those bands, and is only rough.", "The change that spin–orbit coupling makes to the gap is from HSE06 made self-consistent with it.", "Coordinates of k are in the reciprocal axes of the conventional cell."], "structure": {"cell": {"a": 7.973, "c": 3.581}, "sites": [["Cs", "2a", 0, 0, 0], ["Au", "2d", 0, 0.5, 0], ["S", "4h", 0.1377, 0.6377, 0.5]], "relaxed_in": "r²SCAN+rVV10", "starting_structure": "a calculated one, made by putting other elements into a structure from the Materials Project or the Crystallography Open Database and relaxing it with the learned potential PET-OMat"}, "values": {"band_gap_eV": 1.99, "gap_type": "indirect", "valence_top_at": "M", "conduction_bottom_at": "near k = (0.5, 0.48, 0.25)", "least_direct_gap_eV": 2.46, "least_direct_gap_at": "near k = (0.5, 0.5, 0.2)", "band_gap_with_spin_orbit_eV": 2.01, "least_direct_gap_with_spin_orbit_eV": 2.48}, "ground_state": {"method": "r²SCAN+rVV10", "program": "dft", "energy_above_hull_meV_per_atom": 0, "band_gap_eV": 1.19, "band_gap_with_spin_orbit_eV": 1.2, "magnetic_order": "none"}, "run_times": {"this_property": ["HSE06 single point with band energies, 2 runs (8 atoms): 19 s (45 k-points, bands at 3 k-points) and 21 s (64 k-points, bands at 2 k-points) on 16 vCPUs (Intel Xeon).", "HSE06+SOC single point with band energies (8 atoms, 45 k-points, bands at 3 k-points): 1.8 min on 16 vCPUs (Intel Xeon).", "Together these used 40 vCPU-minutes."]}}